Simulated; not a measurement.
{"formula": "MnNiGe", "space_group": "P-62m", "property": "electric field gradients and quadrupole couplings", "method": {"name": "r²SCAN", "program": "our DFT code", "known_error": "In our tests on 74 crystals, none a known magnet or with a U, 83 quadrupole couplings lay typically 10% from the measured ones, but small ones can be far off, and in four salts with nearly degenerate d orbitals Fe's Mössbauer splittings were mostly 1.6 to 3 times too large."}, "notes": ["The gradients are for atoms at rest. Vzz is the tensor's principal value of largest size. A coupling is the size of eQVzz/h, for the isotope's tabulated quadrupole moment Q (Stone, IAEA, INDC(NDS)-0833, 2021). A site's number counts its element's sites in the structure's order.", "The gradient at Ni is less sure than the known error says. In our repeats of gradients over 0.3 × 10²¹ V/m² that passed our other checks, our DFT code's and VASP's sizes differed by over a quarter at 17 of 48 sites of Ni and 12 of 44 of Ir, against 4% of all others.", "The gradients are those of the magnetic state, whose order, uneven filling of the orbitals or slight distortion can give a site a gradient or an asymmetry that the structure's symmetry forbids. Where it makes a site's atoms differ, the largest is given. An NQR line leaves out the hyperfine field of that order, which would split it.", "The remaining notes are on the crystal's structure and ground state.", "r²SCAN can give a metal moments that are too large, or that the real one lacks, and can choose the wrong order.", "r²SCAN's large moments on Mn made several metals' volumes over 5% too large in our tests."], "caution": "Some of these results are doubtful; see the notes after them.", "values": {"sites": {"Mn": {"Vzz_1e21_V_per_m2": -0.33, "asymmetry": 0.82, "Vzz_axis": "at right angles to c (towards a neighbouring Ge)", "isotope": "55Mn", "quadrupole_coupling_size_MHz": 2.62, "highest_NQR_line_MHz": 0.714}, "Ni": {"Vzz_1e21_V_per_m2": 0.88, "asymmetry": 0.22, "isotope": "61Ni", "quadrupole_coupling_size_MHz": 3.46, "highest_NQR_line_MHz": 1.75}, "Ge1": {"Vzz_1e21_V_per_m2": -7.83, "asymmetry": 0.0, "isotope": "73Ge", "quadrupole_coupling_size_MHz": 37.1, "highest_NQR_line_MHz": 6.19}, "Ge2": {"Vzz_1e21_V_per_m2": 1.98, "asymmetry": 0.0, "isotope": "73Ge", "quadrupole_coupling_size_MHz": 9.39, "highest_NQR_line_MHz": 1.57}}}, "structure": {"cell": {"a": 6.125, "c": 3.67}, "sites": [["Mn", "3f", 0.4251, 0, 0], ["Ni", "3g", 0.7527, 0, 0.5], ["Ge", "1a", 0, 0, 0], ["Ge", "2d", "1/3", "2/3", 0.5]], "relaxed_in": "r²SCAN", "starting_structure": "a calculated one from the Alexandria database"}, "ground_state": {"method": "r²SCAN", "program": "our DFT code", "energy_above_hull_meV_per_atom": 0, "magnetic_order": "ferromagnetic", "kind_of_order_is_decided_in_this_method": false}, "notes_on_the_results": {"notes": ["By Löwdin's projections, Mn's d orbitals hold 5.64 electrons, and dxy + dx²−y² − (dxz + dyz)/2 − dz² is +0.03, with z along the axis of Vzz. These counts move charge from anions to cations, so they compare only between sites with like neighbours, and to about 0.03 electron. A positive imbalance makes Vzz more positive, but uneven p orbitals, which aren't counted, often outweigh it.", "At Ni, Ge1 and Ge2, a coarser mesh of k-points may change the gradient by up to a quarter, or by 0.04 × 10²¹ V/m² where it is small.", "Where the asymmetry is near 1, Vzz's sign and axis say little.", "The remaining notes are on the crystal's structure and ground state.", "The magnetic order is undecided, since the lowest states are too close to rank with confidence."]}, "run_times": {"this_property": ["Our DFT code, r²SCAN single point with electric field gradients, 2 runs (9 atoms, spin-polarised): 50 s (2,057 k-points) and 1.8 min (4,312 k-points) on 16 vCPUs (AMD EPYC).", "Our DFT code, r²SCAN single point (9 atoms, 1,024 k-points, spin-polarised): 86 s on 4 vCPUs (AMD EPYC).", "Together these used 48 vCPU-minutes."]}}